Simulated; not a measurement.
{"formula": "Y6Pd2Zn", "space_group": "Immm", "property": "relaxed structure and formation energy", "method": {"name": "r²SCAN", "program": "dft", "known_error": "On alloys and other crystals with few anions or none in our tests, it missed measured formation enthalpies by 0.05 eV per atom and volumes by 1.5% on average. Its competing phases and elements may have used any of our builds. Put on one zero, their energies agreed within 0.13 meV per atom in nine of ten, but about one magnetic run in fifty ended in another state."}, "notes": ["A learned potential took the relaxation's first steps, and DFT finished it. No distortion of lower symmetry was looked for, except any that an order of spins or orbitals brings, so the crystal may be unstable against one.", "The hull is built from a list of measured and predicted phases of these elements, in the same method. Most of those were relaxed by a learned potential and then loosely by DFT, which in a few left the potential's cell as it was.", "In our tests the cohesive energies of 22 transition metals missed by 0.4 eV per atom on average, and a compound carries its elements' errors in proportion.", "The states at the Fermi level are averaged over about 0.1 eV.", "A label such as Y1 counts that element's sites, in the structure's order.", "The formation energy is relative to hcp Y (ferromagnetic in r²SCAN, unlike the real metal; the moments lower that metal by about 40 meV per Y atom), fcc Pd (ferromagnetic in r²SCAN, unlike the real metal; the moments lower that metal by about 10 meV per Pd atom) and hcp Zn.", "Our list of phases has no other structure of this formula, so none was compared."], "structure": {"cell": {"a": 9.446, "b": 9.756, "c": 10.209}, "sites": [["Y", "8l", 0, 0.3101, 0.2391], ["Y", "8m", 0.2005, 0, 0.1699], ["Y", "8n", 0.2825, 0.3225, 0], ["Pd", "4g", 0, 0.1582, 0], ["Pd", "4i", 0, 0, 0.367], ["Zn", "2b", 0, 0.5, 0.5], ["Zn", "2d", 0.5, 0, 0.5]], "relaxed_in": "r²SCAN", "before_relaxation": {"source": "a calculated one from the Alexandria database", "space_group": "Immm", "cell": {"a": 9.498, "b": 9.693, "c": 10.268}, "sites": [["Y", "8l", 0, 0.3095, 0.2408], ["Y", "8m", 0.2024, 0, 0.1707], ["Y", "8n", 0.2806, 0.3217, 0], ["Pd", "4g", 0, 0.1583, 0], ["Pd", "4i", 0, 0, 0.3672], ["Zn", "2b", 0, 0.5, 0.5], ["Zn", "2d", 0.5, 0, 0.5]]}}, "values": {"formation_energy_eV_per_atom": -0.493, "energy_above_hull_meV_per_atom": 17, "cohesive_energy_eV_per_atom": 4.31, "band_gap_eV": 0.0, "states_at_fermi_level_per_eV_per_atom": 0.98, "unenhanced_sommerfeld_coefficient_mJ_per_K2_per_mol_of_atoms": 2.3, "density_g_per_cm3": 5.73, "volume_Å3_per_atom": 26.13, "magnetic_order": "none", "dimensions_of_bonding": 3, "is_polar": false, "nearest_neighbours_Å": {"Pd–Pd": 2.71, "Y–Pd": 2.76, "Y–Zn": 3.06}, "neighbours": {"Y1": "2 Pd at 2.86 and 3.29 Å, 2 Zn at 3.06 and 3.24 Å and 9 Y at 3.51 to 3.71 Å", "Y2": "3 Pd (1 at 2.76 and 2 at 3.00 Å), 1 Zn at 3.32 Å and 10 Y at 3.47 to 3.79 Å", "Y3": "3 Pd (2 at 3.01 and 1 at 3.11 Å), 2 Zn at 3.18 and 3.76 Å and 9 Y at 3.46 to 3.79 Å", "Pd1": "8 Y (2 at 2.86, 4 at 3.00 and 2 at 3.11 Å), 1 Pd at 3.09 Å and 1 Zn at 3.33 Å", "Pd2": "1 Pd at 2.71 Å and 8 Y (2 at 2.76, 4 at 3.01 and 2 at 3.29 Å)", "Zn1": "12 Y (4 at 3.24, 4 at 3.32 and 4 at 3.76 Å) [icosahedron]", "Zn2": "8 Y (4 at 3.06 and 4 at 3.18 Å) and 2 Pd at 3.33 Å"}, "lowest_mixture_of_other_formulas": [{"formula": "Y3Pd", "space_group": "Pnma", "share_of_atoms": 0.444, "formation_energy_eV_per_atom": -0.481, "structure_is_from": "the Materials Project"}, {"formula": "Y2Zn", "space_group": "Pnma", "share_of_atoms": 0.333, "formation_energy_eV_per_atom": -0.273, "structure_is_from": "OQMD"}, {"formula": "YPd", "space_group": "Cmcm", "share_of_atoms": 0.222, "formation_energy_eV_per_atom": -0.921, "structure_is_from": "the Materials Project"}], "energy_above_that_mixture_meV_per_atom": 17}, "notes_on_the_results": {"notes": ["The relaxed crystal is itself among the listed phases, one from Alexandria.", "No lower state came from starting with parallel or opposed spins."]}, "run_times": {"relaxation_and_ground_state": ["The learned potential PET-MAD, first guess at the structure, which DFT may not use (18 atoms): 15 s on 4 vCPUs (Intel Xeon).", "r²SCAN single point, 2 runs (18 atoms): 15 s (72 k-points, light settings) and 51 s (3×3×3 k-mesh, spin-polarised) on 4 vCPUs (AMD EPYC).", "r²SCAN single point, 19 runs: from 11 s to 50 s (both of those: 18 atoms, 72 k-points, spin-polarised, light settings) on 16 vCPUs (AMD EPYC), summing to 7.0 min.", "r²SCAN relaxation (18 atoms, 96 k-points, 5 steps): 18 s on 16 vCPUs (AMD EPYC).", "r²SCAN single point with band energies (18 atoms, 96 k-points, bands at 107 k-points): 28 s on 16 vCPUs (AMD EPYC).", "Together these used 2.2 vCPU-hours."]}}